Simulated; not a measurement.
{"formula": "Ni5Te", "space_group": "C2/m", "property": "Bader charges", "method": {"name": "r²SCAN, with Bader's analysis of the density", "program": "our DFT code", "known_error": "In our tests on over 100 crystals, our DFT code's and VASP's mean charges of an element differed by 0.01 e in the median, and by about 0.3 e at most, in perchlorates, where our DFT code's match a calculation with all the electrons."}, "notes": ["A Bader charge is not an oxidation state: in a salt it's usually smaller, and in an alloy it also counts how the atoms share the space.", "Our own script averages the atoms' charges, and gives any maximum of the density on a bond between two like atoms of a non-metal or metalloid to those atoms.", "Electrons between the atoms, as in an electride, count as an atom's unless the density has a maximum there.", "The values leave out spin–orbit coupling."], "caution": "The crystal's structure or ground state is in some doubt; see the notes after the results.", "values": {"mean_charges_e": {"Ni": -0.02, "Te": 0.08}, "mean_basin_volumes_Å3": {"Ni": 10.9, "Te": 17.1}}, "structure": {"cell": {"a": 8.004, "b": 3.659, "c": 5.151, "beta": 108.48}, "sites": [["Ni", "2a", 0, 0, 0], ["Ni", "4i", 0.3287, 0, 0.1538], ["Ni", "4i", 0.3338, 0, 0.6802], ["Te", "2c", 0, 0, 0.5]], "relaxed_in": "r²SCAN", "starting_structure": "a calculated one from the Alexandria database"}, "ground_state": {"method": "r²SCAN", "program": "our DFT code", "energy_above_hull_meV_per_atom": 156, "magnetic_order": "antiferromagnetic", "kind_of_order_is_decided_in_this_method": false}, "notes_on_the_results": {"notes": ["The remaining notes are on the crystal's structure and ground state.", "The magnetic order is undecided, since the lowest states are too close to rank with confidence. DFT often gives a metal weak moments that the real one lacks, so this one's may not be real."]}, "run_times": {"this_property": ["Our DFT code, r²SCAN single point with Bader charges (12 atoms, 784 k-points, spin-polarised): 3.4 min on 16 vCPUs (Intel Xeon)."]}}